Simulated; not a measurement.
{"material": "amorphous Ge₄₀Sb₂₀Se₄₀", "family": "selector and phase-change alloys", "design": {"base": "Sb", "second": "Ge", "second_percent": 40, "third": "Se", "third_percent": 40, "fourth": null, "fourth_percent": 0}, "nominal_atomic_percent": {"Ge": 40.0, "Sb": 20.0, "Se": 40.0}, "method": "A learned potential (a NEP) cooled 6 melts of about 100 atoms (starting temperature 1200 K) at 0.7 K/ps, under 0.3 GPa, and another, PET-MAD, annealed them. r²SCAN+rVV10 then relaxed each glass's atoms and volume at 0 K. The melts were cooled under a load, which was chosen to bring six trial glasses near their measured densities. So fast a quench leaves more disorder than a real glass has, and the composition may really crystallise or unmix. The cells were relaxed in r²SCAN+rVV10 at one k-point, without spin, first by VASP and then more tightly by our DFT code, which moved a cell's atoms by up to 0.19 Å. The density, the neighbours, the spectrum and HSE06's levels are our DFT code's, of the cells as it left them. The moduli, the formation energy and any dielectric constant are VASP's, of the cells as VASP had left them. A cell counts as relaxed if no force is over 0.15 eV/Å. A learned potential proposes how the ions follow a strain or a field, and directions in which it slides are pinned. That can leave one cell's modulus a fifth too high. The moduli are Voigt's averages, an upper bound. Neighbours are counted within 0.4 Å of the sum of their covalent radii but not across four-membered rings, and their means are over the atoms. The mean bond length averages each kind of bond's median. The formation energy is from the elements' crystals and molecules, whose runs had their own cutoff and k-meshes, with no correction. The electrons' responses are plain r²SCAN's. The spectrum is our DFT code's, of independent electrons on a 2×2×2 mesh, with the empty bands raised by HSE06's shift. Tauc's line is fitted where α is 100,000 to 400,000 per cm. The index is at 1550 nm, from that spectrum alone. The index leaves out the defects' absorption, below the Tauc gap or under 0.25 eV in r²SCAN. A nearly gapless cell's index can be a fifth from the others'. In plain r²SCAN the mean gap of the cells is 0.53 eV at Γ, but 0.33 eV on the spectrum's mesh, so a gap at Γ can overstate a cell's band gap.", "check_against_measurements": {"summary": "Against measurements on chalcogenide films and glasses, this method's mean error, and its root-mean-square error in a change, were: density 3% low and 4% (32 cases, and 1 with no value); Young's modulus 14% low and 20% (32 cases); index 7% high and 11% (18 cases); dielectric constant κ 4% high and 24% (8 cases, and 2 with no value); Tauc gap 22% low and 29% (27 cases). Over amorphous materials of all sorts, they were 1% high and 2% for 50 bond lengths, and 1% high and 13% for 53 coordination numbers. Between like materials the Tauc gap did no better than predicting no change. There were too few cases to judge dielectric constant κ. No formation energy or thermal conductivity was compared. The check didn't have our DFT code's relaxation, spectra and levels, so the errors with those are untested.", "properties": {"density": {"bar": "met", "least_change_taken_as_resolved": "10%"}, "Young's modulus": {"bar": "missed, with an error in a change of 20%, against a bar of 13% and 44% for predicting no change", "least_change_taken_as_resolved": "22%"}, "refractive index": {"bar": "missed, with an error in a change of 11%, against a bar of 3.5% and 22% for predicting no change", "least_change_taken_as_resolved": "13%"}, "mean bond length": {"bar": "missed, with an error in a change of 2.7% among films, against a bar of 2% and 22% for predicting no change", "least_change_taken_as_resolved": "4%"}, "mean coordination number": {"bar": "missed, with an error in a change of 13% (15% among films), against a bar of 10% and 69% for predicting no change", "least_change_taken_as_resolved": "17%"}}, "failed": {"Tauc gap, between like materials": "an error in a change of 29%, against a bar of 9% and 24% for predicting no change"}}, "density_g_per_cm3": {"mean": 5.162, "standard_error": 0.042, "cells": 6}, "youngs_modulus_gpa": null, "refractive_index": {"mean": 4.227, "standard_error": 0.059, "cells": 6}, "static_dielectric_constant": {"mean": 24.454, "standard_error": 2.517, "cells": 3}, "tauc_gap_ev": {"mean": 0.602, "standard_error": 0.019, "cells": 6}, "mean_coordination": {"mean": 3.06, "standard_error": 0.012, "cells": 6}, "mean_bond_length_angstrom": {"mean": 2.556, "standard_error": 0.003, "cells": 6}, "formation_energy_ev_per_atom": {"mean": -0.059, "standard_error": 0.002, "cells": 6}, "reuss_lower_bound_on_youngs_modulus_gpa": null, "neighbours": {"Ge": {"Ge": {"number": 1.283, "median_distance_angstrom": 2.512}, "Sb": {"number": 0.596, "median_distance_angstrom": 2.703}, "Se": {"number": 1.862, "median_distance_angstrom": 2.447}}, "Sb": {"Ge": {"number": 1.192, "median_distance_angstrom": 2.703}, "Sb": {"number": 1.133, "median_distance_angstrom": 2.915}, "Se": {"number": 0.883, "median_distance_angstrom": 2.645}}, "Se": {"Ge": {"number": 1.862, "median_distance_angstrom": 2.447}, "Sb": {"number": 0.442, "median_distance_angstrom": 2.645}}}, "spectrum": {"note": "Near and below the gap it includes the defect states that so fast a quench leaves. There one cell's transition can dominate, and so coarse a mesh can exaggerate it. Points that those lowest transitions dominate are left out.", "photon_energy_ev": [0.1, 1.1, 1.6, 2.1, 2.6, 3.1, 3.6], "epsilon_2": [0.0, 5.641, 8.979, 11.329, 12.994, 13.91, 14.251]}, "each_cells_hse06_gap_between_levels_at_gamma_ev": [0.983, 0.818, 0.767, 0.679, 0.551, 0.746], "hse06_shift_of_the_spectrum_ev": 0.294, "each_cells_refractive_index": [3.932, 4.293, 4.251, 4.307, 4.348, 4.23], "notes_on_the_results": {"why_null": "Values of youngs_modulus_gpa and reuss_lower_bound_on_youngs_modulus_gpa that aren't known to be sound are left out.", "remarks": ["Cell 4 gave no response to a field. As VASP had left it, its ε∞ was very uneven or far too large, as a level in the gap can make it, and is left out.", "HSE06's highest filled and lowest empty levels at Γ may be a defect's.", "HSE06's shift is how much further apart it puts the six levels on each side of the gap, on average, than r²SCAN does.", "Tauc's line is fitted to the cells' mean r²SCAN spectrum of independent electrons, raised by HSE06's shift, where α is 100,000 to 400,000 cm⁻¹.", "The cells that have a spectrum have a mean density of 5.162 g/cm³.", "These cells' mean spectrum absorbs at the index's wavelength (α is about 30,000 cm⁻¹), so that figure is the real part."]}, "run_times": ["melt and quench on a learned NEP in LAMMPS, and an anneal on PET-MAD-S 1.6, 6 runs (100 atoms): 1,346 to 2,042 s each on 4 vCPUs (AMD EPYC).", "r²SCAN+rVV10 relaxation in our DFT code, 6 runs (100 atoms): 60 to 134 s each on 8 vCPUs (AMD EPYC).", "r²SCAN optical spectrum and HSE06 levels in our DFT code, 6 runs (100 atoms): 108 to 199 s each on 16 vCPUs (AMD EPYC)."]}